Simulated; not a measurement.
{"formula": "Rb2Ag2ZrTeS3", "space_group": "P1", "property": "electric field gradients and quadrupole couplings", "method": {"name": "r²SCAN+rVV10", "program": "dft", "known_error": "In our tests on 74 crystals, 83 quadrupole couplings of various elements lay typically 10% from the measured ones, and within 25% four times in five, though small ones can be far off."}, "notes": ["The gradients are for atoms at rest. Vzz is the tensor's principal value of largest size. A coupling is the size of eQVzz/h, for the isotope's tabulated quadrupole moment Q (Stone, IAEA, INDC(NDS)-0833, 2021). A site's number counts its element's sites in the structure's order.", "Spin–orbit coupling is left out, which can move the gradients at and beside Te. In our tests it moved some heavy elements' by next to nothing, and Bi's in Bi₂Se₃ by over half.", "The remaining notes are on the crystal's structure and ground state.", "r²SCAN+rVV10 puts Cu's and Ag's filled d levels too high, so such a compound's gap is typically 0.6 to 1.1 eV too narrow, and can close."], "caution": "Some of these results are doubtful; see the notes after them.", "structure": {"cell": {"a": 6.136, "b": 6.143, "c": 7.509, "alpha": 66.44, "beta": 87.8, "gamma": 88.42}, "sites": [["Rb", "1a", 0, 0, 0], ["Rb", "1a", 0.4615, 0.527, -0.0012], ["Ag", "1a", 0.2434, 0.4823, 0.5274], ["Ag", "1a", 0.7697, 1.0001, 0.5274], ["Zr", "1a", 0.7458, 0.4987, 0.5269], ["Te", "1a", 0.4875, 0.8797, 0.2983], ["S", "1a", 0.52, 0.1728, 0.7325], ["S", "1a", 0.9611, 0.6116, 0.7402], ["S", "1a", 0.9798, 0.3773, 0.3163]], "relaxed_in": "r²SCAN+rVV10", "starting_structure": "a calculated one from the Open Quantum Materials Database"}, "values": {"sites": {"Rb1": {"Vzz_1e21_V_per_m2": 1.77, "asymmetry": 0.34, "Vzz_axis": "at 62° to its shortest bond (to S)", "isotope": "87Rb", "quadrupole_coupling_size_MHz": 5.72, "highest_NQR_line_MHz": 2.91}, "Rb2": {"Vzz_1e21_V_per_m2": 1.77, "asymmetry": 0.79, "Vzz_axis": "at 69° to its shortest bond (to S)", "isotope": "87Rb", "quadrupole_coupling_size_MHz": 5.71, "highest_NQR_line_MHz": 3.14}, "Ag1": {"Vzz_1e21_V_per_m2": -3.78, "asymmetry": 0.71}, "Ag2": {"Vzz_1e21_V_per_m2": -3.86, "asymmetry": 0.7}, "Zr": {"Vzz_1e21_V_per_m2": 2.84, "asymmetry": 0.11, "isotope": "91Zr", "quadrupole_coupling_size_MHz": 12.1, "highest_NQR_line_MHz": 3.61}, "Te": {"Vzz_1e21_V_per_m2": 16.2, "asymmetry": 0.93}, "S1": {"Vzz_1e21_V_per_m2": 6.18, "asymmetry": 0.45, "isotope": "33S", "quadrupole_coupling_size_MHz": 10.4, "highest_NQR_line_MHz": 5.36}, "S2": {"Vzz_1e21_V_per_m2": 5.78, "asymmetry": 0.52, "isotope": "33S", "quadrupole_coupling_size_MHz": 9.7, "highest_NQR_line_MHz": 5.06}, "S3": {"Vzz_1e21_V_per_m2": -5.23, "asymmetry": 0.82, "isotope": "33S", "quadrupole_coupling_size_MHz": 8.78, "highest_NQR_line_MHz": 4.86}}}, "ground_state": {"method": "r²SCAN+rVV10", "program": "dft", "energy_above_hull_meV_per_atom": 83, "magnetic_order": "none"}, "notes_on_the_results": {"notes": ["Where the asymmetry is near 1, Vzz's sign and axis say little."]}, "run_times": {"this_property": ["r²SCAN+rVV10 single point with electric field gradients (9 atoms, 160 k-points): 23 s on 16 vCPUs (Intel Xeon)."]}}